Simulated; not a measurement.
{"formula": "La2PdSb2", "space_group": "P6_3mc", "property": "phonon-limited electrical resistivity", "method": {"name": "An attempt at harmonic phonons and their coupling to the electrons by linear response in PBEsol, with spin–orbit coupling, and then at the Boltzmann equation, whose result our own script scales to the converged plasma energy", "program": "dft"}, "notes": ["The second relaxation and the linear response have no dispersion forces.", "The second relaxation has no spin–orbit coupling.", "It's in PBEsol since we don't run r²SCAN's linear response with spin–orbit coupling."], "caution": "Some of these results are doubtful; see the notes after them.", "values": {"resistivity_300K_microohm_cm": null}, "structure": {"cell": {"a": 4.62, "c": 15.713}, "sites": [["La", "2b", "1/3", "2/3", 0], ["La", "2b", "1/3", "2/3", 0.2598], ["Pd", "2a", 0, 0, 0.1252], ["Sb", "2a", 0, 0, 0.3805], ["Sb", "2b", "1/3", "2/3", 0.632]], "relaxed_in": "r²SCAN+rVV10", "starting_structure": "a calculated one, made by putting other elements into a structure from the Materials Project or the Crystallography Open Database and relaxing it with the learned potential PET-OMat"}, "ground_state": {"method": "r²SCAN+rVV10", "program": "dft", "energy_above_hull_meV_per_atom": 1, "magnetic_order": "none"}, "notes_on_the_results": {"notes": ["No value is given. It is a semimetal or a poor metal, with a plasma energy of 0.7 eV in PBEsol, whose few carriers depend too much on the functional and the mesh.", "The run's numbers follow all the same. They may be far off.", "The DFT code relaxed the crystal again in PBEsol, where its volume is 3.2% smaller and its atoms move by up to 0.16 Å. Linear response gave its harmonic phonons and their coupling to the electrons, with spin–orbit coupling, on a mesh that stands for a supercell 14 Å wide. The electrons' smearing of 0.4 eV, with which the phonons were calculated, can hide a weak charge-density wave. For the sums over the Fermi surface, the phonons and their coupling were interpolated onto a much denser mesh.", "By the Boltzmann equation, phonons give a perfect crystal 175 μΩ cm at 300 K, as the inverse of its mean conductivity. It is 142 in the plane of a and b, and 328 along c.", "Carriers, in PBEsol: a plasma energy of 0.73 eV, 0.12 states per eV per atom at the Fermi level, and a root mean square speed of 0.22 × 10⁶ m/s. The plasma energy is a root mean square over directions. It is 0.783 in the plane of a and b, and 0.623 along c.", "Scattering: λ = 0.26, and λ_tr = 0.20 with each collision counted by how much it turns the current. Half of λ_tr comes from phonons under 3.1 meV. Phonons this soft may be real, or too soft. In our test, r²SCAN gave Cd such phonons, and two to three times its measured resistivity. The lifetime, by Drude's formula, is 52.1 fs.", "In μΩ cm, the resistivity is 1207 λ_tr over the square of the plasma energy in eV, times 0.99 for how fully 300 K excites the phonons, and times 0.39 for the rest: the current favours the states that scatter least, and the bands change within kT of the Fermi level. With only the temperature and the phonons' excitation changed, as in Ziman's formula, it rises by 0.340% per K at 300 K, and falls to 39.5 μΩ cm at 77 K, where that formula errs high. Half of the resistivity at 77 K comes from phonons under 3.0 meV.", "The mean free path, weighted by the current, is 29.8 nm. A square wire 8 nm wide along the best of three directions at right angles would have 485 μΩ cm, if its walls scatter every electron diffusely. Wires in other directions may differ: in our two tests on cubic metals, they gave up to 7% more in NiAl, and about twice as much in ReO₃.", "By Drude's formula, the resistivity is scaled from the plasma energy on the Fermi surface's mesh to the converged one. The mean free path isn't scaled, and its change with the mesh isn't given. With an eighth of the points on the mesh for the Fermi surface, the resistivity comes out 1% lower, and changes by up to 7% along single directions, and the wire's differs by under 1%. The density of states on the mesh for the Fermi surface is 10% above the converged one, so λ is probably about as much too high. The figure that is given for the states at the Fermi level is the converged one, and not the mesh's. The phonons' own mesh wasn't refined. The phonons were calculated directly at none of the wavevectors that would double the primitive cell, so an instability there could be missed.", "The remaining notes are on the crystal's structure and ground state.", "The ground state's bands, in r²SCAN+rVV10, touch or overlap only slightly, and that functional can close a real gap."], "on_the_method": {"known_error": "In our tests on 16 heavy metals it gave 0.6 to 1.3 times the measured resistivities, and typically 0.85 times. Those runs had passed the checks that this one failed."}}, "run_times": {"this_property": ["PBEsol single point, 2 runs (10 atoms): 18 s (50 k-points) and 36 s (484 k-points) on 4 vCPUs (Intel Xeon).", "PBEsol relaxation (10 atoms, 192 k-points, 8 steps): 41 s on 4 vCPUs (Intel Xeon).", "PBEsol+SOC DFPT electron–phonon coupling with its ground state, Boltzmann resistivity and Eliashberg equations (10 atoms, 72 k-points, 9-point q-mesh, 1,944-point fine k- and q-mesh): 96 min on 60 vCPUs (Intel Xeon).", "Together these used 96 vCPU-hours."]}}